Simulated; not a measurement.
{"formula": "LaPd3Ge2", "space_group": "P6_3/mmc", "property": "Bader charges", "method": {"name": "r²SCAN, with Bader's analysis of the density", "program": "our DFT code", "known_error": "In our tests on over 100 crystals, our DFT code's and VASP's mean charges of an element differed by 0.01 e in the median, and by about 0.3 e at most, in perchlorates, where our DFT code's match a calculation with all the electrons."}, "notes": ["Sites are numbered by element in the order of the structure's list, and are given only where an element's atoms differ by 0.05 e or more.", "A Bader charge is not an oxidation state: in a salt it's usually smaller, and in an alloy it also counts how the atoms share the space.", "Our own script averages the atoms' charges, and gives any maximum of the density on a bond between two like atoms of a non-metal or metalloid to those atoms.", "Electrons between the atoms, as in an electride, count as an atom's unless the density has a maximum there."], "caution": "The crystal's structure or ground state is in some doubt; see the notes after the results.", "values": {"mean_charges_e": {"La": 1.6, "Pd": -0.47, "Ge": -0.1}, "charges_of_unlike_sites_e": {"Pd1": -0.23, "Pd2": -0.59}, "mean_basin_volumes_Å3": {"La": 22.2, "Pd": 18.2, "Ge": 17.9}}, "structure": {"cell": {"a": 4.342, "c": 13.773}, "sites": [["La", "2b", 0, 0, 0.25], ["Pd", "2a", 0, 0, 0], ["Pd", "4f", "1/3", "2/3", 0.084], ["Ge", "4f", "1/3", "2/3", 0.6053]], "relaxed_in": "r²SCAN", "starting_structure": "a calculated one from the Alexandria database"}, "ground_state": {"method": "r²SCAN", "program": "our DFT code", "energy_above_hull_meV_per_atom": 60, "magnetic_order": "none"}, "notes_on_the_results": {"notes": ["The remaining notes are on the crystal's structure and ground state.", "The crystal lies 60 meV per atom above another structure of this formula, one from Alexandria in space group C2/m."]}, "run_times": {"this_property": ["Our DFT code, r²SCAN single point with Bader charges (12 atoms, 576 k-points): 57 s on 4 vCPUs (Intel Xeon)."]}}